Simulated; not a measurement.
{"formula": "Na2H4Te2O7", "space_group": "P-1", "property": "Seebeck coefficient against doping and temperature", "of": {"carriers": "electrons"}, "method": {"name": "Boltzmann equation at a constant relaxation time, on r²SCAN's bands with spin–orbit coupling", "program": "The DFT code and BoltzTraP2 26.3.1", "known_error": "In our only tests with gaps over 1 eV in r²SCAN, on three oxides and TiCoSb, whose gaps reach 2.2 eV, it fell short of all 14 measured coefficients, typically by a third. Our checks add no k-points between the lines that a note describes, so a value can occasionally be off by several times what they show, above all where many bands cross near an edge, as in a supercell."}, "notes": ["Each mass is that of one parabolic band with as many electrons and the same conductivity or Seebeck coefficient.", "The values without an axis are for grains of all orientations side by side. In so low a symmetry the axes are the conductivity's principal ones, which are found anew at each doping and temperature.", "While one sign of carrier conducts, the coefficient depends on how the relaxation time changes with energy, and not on its length. The second set of values has scattering in proportion to the density of states, which in doped crystals missed measurements by more, nearly always falling short, and sometimes had the wrong sign.", "The highest power factor is sought among the dopings of 10¹⁷ to 10²¹ per cm³ that give the coefficient the carriers' own sign, and leave the Fermi level within 0.5 eV of the gap.", "Doping only moves the Fermi level in the static crystal's bands, which is crude at 10²¹ per cm³. Phonon drag and polarons are left out, and whether the crystal can be so doped or so heated isn't calculated.", "The remaining notes are on the crystal's structure and ground state.", "The gap in r²SCAN is typically 20 to 30% too narrow, by our tests."], "structure": {"cell": {"a": 5.6, "b": 6.142, "c": 11.624, "alpha": 93.19, "beta": 92.28, "gamma": 102.51}, "sites": [["Na", "2i", 0.1022, 0.2777, 0.0498], ["Na", "2i", 0.395, 0.7184, 0.4332], ["H", "2i", 0.0896, 0.3932, 0.8089], ["H", "2i", 0.226, 0.4679, 0.6392], ["H", "2i", 0.3025, 0.5856, 0.8629], ["H", "2i", 0.4483, 0.6578, 0.687], ["Te", "2i", 0.0455, 0.9884, 0.637], ["Te", "2i", 0.4552, 0.9343, 0.1375], ["O", "2i", 0.0338, 0.7405, 0.3232], ["O", "2i", 0.1497, 0.484, 0.8814], ["O", "2i", 0.2293, 0.0513, 0.5025], ["O", "2i", 0.2656, 0.9977, 0.9489], ["O", "2i", 0.3686, 0.5762, 0.6153], ["O", "2i", 0.3804, 0.1053, 0.7181], ["O", "2i", 0.4176, 0.2218, 0.1773]], "relaxed_in": "r²SCAN", "starting_structure": "a measured one from the Crystallography Open Database"}, "values": {"net_doping_per_cm3": [1e+18, 1e+19, 1e+20, 1e+21], "seebeck_coefficient_microvolt_per_K": {"300 K": [-661, -462, -267, -95], "600 K": [-732, -534, -336, -143], "900 K": [-765, -567, -368, -171]}, "seebeck_coefficient_with_scattering_by_density_of_states_microvolt_per_K": {"300 K": [-619, -421, -226, -60], "600 K": [-702, -504, -307, -128], "900 K": [-752, -554, -356, -169]}, "seebeck_coefficient_by_axis_microvolt_per_K": {"best conducting": {"300 K": [-661, -463, -268, -100], "600 K": [-738, -539, -342, -150], "900 K": [-769, -570, -372, -173]}, "second": {"300 K": [-651, -453, -257, -79], "600 K": [-717, -518, -321, -128], "900 K": [-756, -557, -359, -165]}, "third": {"300 K": [-675, -477, -281, -98], "600 K": [-736, -537, -339, -139], "900 K": [-766, -567, -369, -170]}}, "conductivity_over_relaxation_time_1e18_per_ohm_m_s": {"300 K": [0.011, 0.11, 1.1, 9.5], "600 K": [0.0091, 0.091, 0.9, 8.0], "900 K": [0.0077, 0.077, 0.76, 6.9]}, "conductivity_over_relaxation_time_by_axis_1e18_per_ohm_m_s": {"best conducting": {"300 K": [0.019, 0.19, 1.9, 16], "600 K": [0.016, 0.16, 1.6, 14], "900 K": [0.014, 0.14, 1.4, 13]}, "second": {"300 K": [0.0094, 0.094, 0.92, 7.2], "600 K": [0.0069, 0.069, 0.67, 5.5], "900 K": [0.0054, 0.054, 0.54, 4.7]}, "third": {"300 K": [0.0053, 0.053, 0.53, 5.1], "600 K": [0.0047, 0.047, 0.46, 4.1], "900 K": [0.004, 0.04, 0.39, 3.5]}}, "fermi_level_above_the_conduction_band_bottom_eV": {"300 K": [-0.14, -0.08, -0.01, 0.08], "600 K": [-0.33, -0.21, -0.09, 0.05], "900 K": [-0.54, -0.36, -0.18, 0.02]}, "conductivity_mass_in_electron_masses": {"300 K": [2.5, 2.5, 2.6, 3.0], "600 K": [3.1, 3.1, 3.1, 3.5], "900 K": [3.7, 3.7, 3.7, 4.1]}, "seebeck_mass_in_electron_masses": {"300 K": [3.7, 3.7, 3.6, 3.4], "600 K": [3.2, 3.2, 3.1, 2.9], "900 K": [2.7, 2.7, 2.7, 2.5]}, "highest_power_factor_over_relaxation_time_1e10_W_per_m_K2_s": {"300 K": 10, "600 K": 17, "900 K": 20}, "doping_at_that_power_factor_per_cm3": {"300 K": 4e+20, "600 K": 6e+20, "900 K": 8e+20}, "seebeck_coefficient_at_that_power_factor_microvolt_per_K": {"300 K": -157, "600 K": -181, "900 K": -187}, "gap_of_these_bands_eV": 4.12}, "ground_state": {"method": "r²SCAN", "program": "dft", "energy_above_hull_meV_per_atom": 0, "magnetic_order": "none"}, "notes_on_the_results": {"notes": ["The bands have a gap of 4.12 eV, against a gap of 4.17 eV without spin–orbit coupling.", "Within 0.3 eV of their bottom, the conduction bands have minima at the zone-boundary point k = (0, 0.5, 0) (one valley) and at the zone-boundary point k = (0.5, −0.5, 0.5) (one valley, 0.21 eV higher). Here k is in the reciprocal axes of the conventional cell. Valleys with a barrier of under 15 meV between them count as one. Where two bands cross, the interpolation can make the crossing look like a valley.", "The sums count the calculated bands' states within 1.2 eV of the band edges, with BoltzTraP2's limit on the Fermi function's argument (fd._FD_XMAX) set to 60. For the second set, our script finds the mean squared velocity at each energy in bins of 0.005 meV, on up to eight randomly shifted k-meshes.", "BoltzTraP2 interpolated the bands from 1,684 k-points that symmetry leaves distinct, and misses further points near the edges by about 1 meV. The crystal's lattice planes lie up to 11.6 Å apart, so each k-point near a band edge was put on a line of 16 across the zone, at right angles to those planes. As a check, the sums were repeated with lines of half as many, and with a Fourier series that is smoother from one line to the next, each time with other random shifts. That changes the given tables of Seebeck coefficients and conductivities by 2% or less, with a coefficient's size taken as at least 86 μV/K and at most 500."]}, "run_times": {"this_property": ["r²SCAN+SOC single point with band energies, 4 runs (30 atoms, 24 k-points): from 30 s (bands at 7 k-points) to 3.9 min (bands at 134 k-points) on 16 vCPUs (Intel Xeon), summing to 8.9 min.", "r²SCAN+SOC single point with band energies, 7 runs (30 atoms, 24 k-points): from 2.1 min (bands at 199 k-points) to 4.8 min (bands at 200 k-points) on 16 vCPUs (Intel Xeon), summing to 24 min.", "BoltzTraP2, band interpolation and Boltzmann transport, 3 runs (30 atoms, 17 bands): from 25 s (844 irreducible k-points) to 72 s (1,684 irreducible k-points) on 4 vCPUs (AMD EPYC), summing to 2.6 min.", "BoltzTraP2, band interpolation and search for valleys (30 atoms, 17 bands, 293 irreducible k-points): 3 s on 4 vCPUs (Intel Xeon).", "Together these used 9.0 vCPU-hours."]}}